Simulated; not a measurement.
{"formula": "Ti4V2Si3C3", "space_group": "C2/c", "property": "relaxed structure and formation energy", "method": {"name": "r²SCAN", "program": "dft", "known_error": "On alloys and other crystals with few anions or none in our tests, it missed measured formation enthalpies by 0.05 eV per atom and volumes by 1.5% on average. Its competing phases and elements may have used any of our builds. Put on one zero, their energies agreed within 0.13 meV per atom in nine of ten, but about one magnetic run in fifty ended in another state."}, "notes": ["A learned potential took the relaxation's first steps, and DFT finished it. No distortion of lower symmetry was looked for, except any that an order of spins or orbitals brings, so the crystal may be unstable against one.", "The hull is built from a list of measured and predicted phases of these elements, in the same method. Most of those were relaxed by a learned potential and then loosely by DFT, which in a few left the potential's cell as it was.", "In our tests the cohesive energies of 22 transition metals missed by 0.4 eV per atom on average, and a compound carries its elements' errors in proportion.", "The states at the Fermi level are averaged over about 0.1 eV.", "A label such as Ti1 counts that element's sites, in the structure's order.", "The formation energy is relative to ω-Ti (lower in r²SCAN than its usual form), bcc V, diamond Si and graphite.", "Our list of phases has no other structure of this formula, so none was compared."], "structure": {"cell": {"a": 8.99, "b": 5.192, "c": 12.924, "beta": 103.46}, "sites": [["Ti", "8f", 0.1155, 0.0813, 0.0962], ["Ti", "8f", 0.2168, 0.0844, 0.4038], ["V", "8f", 0.0562, 0.4152, 0.9147], ["Si", "4e", 0, 0.8762, 0.25], ["Si", "8f", 0.1461, 0.4384, 0.2496], ["C", "4c", 0.25, 0.25, 0], ["C", "8f", 0.0825, 0.2525, 0.5]], "relaxed_in": "r²SCAN", "before_relaxation": {"source": "a calculated one from the Open Quantum Materials Database", "space_group": "C2/c", "cell": {"a": 8.999, "b": 5.2, "c": 12.98, "beta": 103.42}, "sites": [["Ti", "8f", 0.1154, 0.0811, 0.0961], ["Ti", "8f", 0.2168, 0.0844, 0.404], ["V", "8f", 0.0562, 0.4153, 0.9144], ["Si", "4e", 0, 0.8797, 0.25], ["Si", "8f", 0.1485, 0.4353, 0.2496], ["C", "4c", 0.25, 0.25, 0], ["C", "8f", 0.0822, 0.2534, 0.5]]}}, "values": {"formation_energy_eV_per_atom": -0.785, "energy_above_hull_meV_per_atom": 45, "cohesive_energy_eV_per_atom": 6.2, "band_gap_eV": 0.0, "states_at_fermi_level_per_eV_per_atom": 0.43, "unenhanced_sommerfeld_coefficient_mJ_per_K2_per_mol_of_atoms": 1.01, "density_g_per_cm3": 4.68, "volume_Å3_per_atom": 12.22, "magnetic_order": "none", "dimensions_of_bonding": 3, "is_polar": false, "nearest_neighbours_Å": {"V–C": 2.02, "Ti–C": 2.11, "V–Si": 2.56}, "neighbours": {"Ti1 and Ti2": "3 C at 2.11 to 2.12 Å, 3 Si at 2.67 to 2.68 Å, 4 V at 2.87 to 3.02 Å and 5 Ti at 2.97 to 3.02 Å", "V": "3 C (1 at 2.02 and 2 at 2.03 Å), 3 Si (1 at 2.56 and 2 at 2.57 Å), 1 V at 2.78 Å and 8 Ti (2 at 2.87, 4 at 2.99 and 2 at 3.02 Å)", "Si1 and Si2": "2 V at 2.56 to 2.57 Å, 2 Si at 2.63 Å and 4 Ti at 2.67 to 2.68 Å", "C1": "2 V at 2.02 Å and 4 Ti at 2.12 Å [CV₂Ti₄ octahedron]", "C2": "2 V at 2.03 Å and 4 Ti (3 at 2.11 and 1 at 2.12 Å) [CV₂Ti₄ octahedron, angles 86 to 94°]"}, "lowest_mixture_of_other_formulas": [{"formula": "TiC", "space_group": "Fm-3m", "share_of_atoms": 0.5, "formation_energy_eV_per_atom": -0.98, "structure_is_from": "the Materials Project"}, {"formula": "Ti2V3Si4", "space_group": "P2_1/c", "share_of_atoms": 0.375, "formation_energy_eV_per_atom": -0.751, "structure_is_from": "Alexandria"}, {"formula": "VSi2", "space_group": "P6_222", "share_of_atoms": 0.125, "formation_energy_eV_per_atom": -0.464, "structure_is_from": "the Materials Project"}], "energy_above_that_mixture_meV_per_atom": 45}, "notes_on_the_results": {"notes": ["Through its 3 C, each Ti shares edges with 2 Ti and 1 V, and corners with 5 Ti (Ti–C–Ti 90 to 180°) and 4 V. Through its 3 C, V shares edges with 2 Ti and 1 V, and corners with 8 Ti and 1 V (V–C–V 180°). That count leaves out Si.", "No lower state came from starting with parallel or opposed spins."]}, "run_times": {"relaxation_and_ground_state": ["The learned potential PET-OMat, first guess at the structure, which DFT may not use (24 atoms): 15 s on 4 vCPUs (AMD EPYC).", "r²SCAN single point (24 atoms, 36 k-points, spin-polarised): 50 s on 4 vCPUs (Intel Xeon).", "r²SCAN single point, 10 runs: from 10 s (24 atoms, 120 k-points, spin-polarised, light settings) to 55 s (48 atoms, 60 k-points, spin-polarised, light settings) on 16 vCPUs, summing to 5.0 min.", "r²SCAN relaxation, 2 runs (24 atoms): 20 s (300 k-points, 4 steps) and 21 s (144 k-points, 6 steps) on 16 vCPUs (AMD EPYC).", "r²SCAN single point with band energies (24 atoms, 160 k-points, bands at 201 k-points): 35 s on 16 vCPUs (AMD EPYC).", "Together these used 1.7 vCPU-hours."]}}